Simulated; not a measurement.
{"formula": "CdGaAsS", "space_group": "R3m", "property": "point defect", "of": {"defect": "F on S's site"}, "method": {"name": "r²SCAN supercell at one k-point, searched from several starting structures in PBEsol, corrected for its size, and set against HSE06's band edges", "program": "VASP 6.6.1, with our DFT code for the band edges and the permittivity, and pydefect 0.10.1 for the correction"}, "notes": ["Charges from +1 to −3 were calculated, in a supercell of 48 atoms whose images lie 10.8 Å apart. There, at one mean-value k-point, away from Γ, VASP relaxed 21 defect structures with PBEsol, and then, with r²SCAN, the best at each charge that the defect held. A relaxation stops, often at its first step in the second functional, once it is predicted to gain under 4 meV more in the first or 8 meV in the second, and that gain is counted. One that runs out of steps may have up to 50 meV left. The size correction (after Kumagai and Oba) uses a static permittivity of 11.3 to 11.7 by axis.", "Only the nearest neighbours are listed, so longer bonds may be left out."], "caution": "Some of these results are doubtful; see the notes after them.", "values": {"host_band_gap_eV": 1.39, "stable_charges": [1, -1], "transition_levels": [{"charges": "+1/-1", "above_valence_band_eV": 1.24, "below_conduction_band_eV": 0.15}], "formation_energy_with_fermi_level_at_valence_band_top_eV": {"+1": -0.05, "0": 1.31, "-1": 2.42}, "formation_energy_with_fermi_level_in_mid_gap_eV": 0.64, "growth_for_these_energies": {"favours_the_defect": "most", "chemical_potentials_from_elements_at_0_K_eV": {"F": -3.74, "S": -1.62}, "in_equilibrium_with": ["the phases into which the crystal would decompose, in its place", "elemental Cd", "solid CdS from the Materials Project", "solid CdF₂ from the Materials Project"]}, "capture_of_a_carrier": {"charge_before": -1, "captures": "hole", "zero_phonon_line_eV": 1.11, "relaxation_energy_eV": 0.45, "mean_phonon_energy_meV": 18, "huang_rhys_factor": 25.5, "classical_barrier_to_nonradiative_capture_eV": 0.24, "emission_peak_if_radiative_eV": 0.65, "emission_width_at_300_K_eV": 0.37}}, "structure": {"cell": {"a": 4.05, "c": 20.212}, "sites": [["Cd", "3a", 0, 0, 0], ["Ga", "3a", 0, 0, 0.4996], ["As", "3a", 0, 0, 0.8709], ["S", "3a", 0, 0, 0.3844]], "relaxed_in": "r²SCAN", "starting_structure": "a calculated one, made by putting other elements into a structure from the Materials Project or the Crystallography Open Database and relaxing it with the learned potential PET-OMat"}, "ground_state": {"method": "r²SCAN", "program": "our DFT code", "energy_above_hull_meV_per_atom": 12, "magnetic_order": "none"}, "notes_on_the_results": {"notes": ["Aligned by the mean electrostatic potential, HSE06's valence-band top lies 0.21 eV below r²SCAN's, and its conduction-band bottom 0.19 eV above r²SCAN's, whose gap is 0.99 eV with the supercell's settings. Unless it is said below, a deep level stays put while those edges move, so its depth changes by that edge's shift.", "The level (+1/−1) takes more than one electron at once (negative U), and there the charge 0 lies 0.13 eV higher.", "At a charge of +1, it has 1 Ga at 1.98 Å and 2 Cd at 2.61 Å, where S had 1 Ga at 2.33 Å and 3 Cd at 2.56 Å (of which 1 Cd is now 3.27 Å away), and lies 0.4 Å off the site. At a charge of −1, it has 1 Ga at 1.90 Å and 2 Cd at 2.47 Å, where S had 1 Ga at 2.33 Å and 3 Cd at 2.56 Å (of which 1 Cd is now 2.90 Å away), and lies 0.9 Å off the site.", "These energies put the crystal 12 meV per atom above its competing phases of other formulas, which is within the functional's error, so it is taken as level with them, which narrows the chemical potentials' range or fixes them.", "At a charge of −1 the defect can capture a hole from the valence-band top, which frees 1.11 eV. The atoms then move, by 7.0 amu^½ Å in mass-weighted distance, and give 0.45 eV to phonons, so the emission peaks at 0.65 eV. Of that relaxation, 0.06 eV is the correction for the cell's size, mostly for the ions' polarisation beyond it. The motion and its forces are only those within the cell. By the forces that set off that motion, the phonons' mean energy is 18 meV, and so the Huang–Rhys factor is 26. That makes the band 0.21 eV wide at half its height in the cold, and 0.37 eV at 300 K. The two states' parabolas cross 0.24 eV up, which is the classical barrier to capture without light. Any error in HSE06's gap passes into these energies. This capture is at the level (0/−1), 1.11 eV above the valence-band top and 0.28 eV below the conduction-band bottom. That isn't among the levels above, since the state at a charge of 0 misses being stable by 0.13 eV where it comes nearest. In that state, with one unpaired electron and 48% of the atoms' spin on three Cd and two As, it has 1 Ga at 1.98 Å and 3 Cd at 2.53 to 2.59 Å, where S had 1 Ga at 2.33 Å and 3 Cd at 2.56 Å, and lies 0.5 Å off the site. Stiff modes rule the phonons' mean energy, so the Huang–Rhys factor is a lower bound. In our tests in GaN, this method's emission peaks were 0.15 to 0.9 eV too low.", "With the Fermi level at the valence-band top, the formation energy is 5.10 eV at a charge of −2 and 8.02 eV at −3. By these runs those charges are never stable, and in a larger cell the defect may not keep them.", "F₂ is taken as no richer than at 1000 K and 1 bar, and all else is at 0 K. With the Fermi level less than 0.05 eV above the valence-band top its energy is below zero, so it would form until it had pushed the Fermi level back.", "The remaining notes are on the crystal's structure and ground state.", "At its size, the gap in r²SCAN is typically 20 to 40% too narrow, by our tests, and can be under half the real one."], "on_the_method": {"known_error": "Twenty donors' levels were 0.15 eV from measured ones on average, but the seven deeper than 0.1 eV were 0.4 off and the worst 1.4; formation energies were 0.5 eV off for Schottky and Frenkel pairs, nearly all in halides, and a like calculation of neutral oxygen vacancies was 0.8 eV off."}}, "run_times": {"this_property": ["Our DFT code, r²SCAN single point (4 atoms, 108 k-points): 4 s on 4 vCPUs (AMD EPYC 9R45).", "Our DFT code, HSE06 single point with band energies (4 atoms, 196 k-points, bands at 2 k-points): 58 s on 16 vCPUs (Intel Xeon).", "Our DFT code, r²SCAN single point with band energies (4 atoms, 196 k-points, bands at 4 k-points): 4 s on 4 vCPUs (AMD EPYC).", "Our DFT code, r²SCAN DFPT Γ-point phonons, permittivity and Born charges with their ground state (4 atoms, 256 k-points, further k-points of its own for the field's response): 25 s on 16 vCPUs (AMD EPYC).", "pydefect, finite-size charge corrections, 22 runs: 1 to 4 s each on 4 vCPUs, summing to 47 s.", "Its runs, timed or not, include those on the perfect crystal, and any on an element, but not those behind its hull of competing phases."]}}